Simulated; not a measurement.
{"formula": "C8H4F3N", "space_group": "P2_1/c", "property": "point defect", "of": {"defect": "C vacancy", "site": ["C", "4e", 0.2838, 0.5937, 0.037]}, "method": {"name": "HSE06 supercell at one k-point, with the atoms held where r²SCAN+rVV10 left them after a search in PBEsol, and corrected for its size", "program": "VASP 6.6.1, with our DFT code for the band gap and the permittivities, and pydefect 0.10.1 for the correction"}, "notes": ["Charges from +2 to −2 were calculated, in a supercell of 128 atoms whose images lie 9.9 Å apart. There, at one mean-value k-point, away from Γ, VASP relaxed ten defect structures with PBEsol, and then, with r²SCAN+rVV10, the best at each charge that the defect held. A relaxation stops, often at its first step in the second functional, once it is predicted to gain under 4 meV more in the first or 8 meV in the second, and that gain is counted. One that runs out of steps may have up to 50 meV left. The size correction (after Kumagai and Oba) uses a static permittivity of 2.7 to 3.2 by axis. Of three sites it is on the one that is lowest at a charge of 0, by 0.00 and 2.31 eV in PBEsol. Its other charges were started only there, and on another site its levels may differ. Of the eight sites that C has, only three were calculated.", "Only the nearest neighbours are listed, so longer bonds may be left out.", "The remaining notes are on the crystal's structure and ground state.", "In a crystal of molecules, the gap in r²SCAN+rVV10 was typically 35 to 45% narrower than by G₀W₀ in our tests."], "caution": "Some of these results are doubtful; see the notes after them.", "structure": {"cell": {"a": 7.926, "b": 5.893, "c": 15.403, "beta": 109.05}, "sites": [["C", "4e", 0.1589, 0.2392, 0.071], ["C", "4e", 0.1654, 0.1869, 0.4162], ["C", "4e", 0.2034, 0.1166, 0.5075], ["C", "4e", 0.2115, 0.0487, 0.3549], ["C", "4e", 0.2838, 0.5937, 0.037], ["C", "4e", 0.2931, 0.6593, 0.8847], ["C", "4e", 0.3274, 0.7315, 0.9747], ["C", "4e", 0.3415, 0.6936, 0.317], ["H", "4e", 0.0982, 0.1528, 0.894], ["H", "4e", 0.1837, 0.1012, 0.2842], ["H", "4e", 0.3106, 0.6482, 0.1074], ["H", "4e", 0.3877, 0.6049, 0.4966], ["N", "4e", 0.1241, 0.1209, 0.1226], ["F", "4e", 0.1957, 0.6113, 0.2517], ["F", "4e", 0.4359, 0.6915, 0.7728], ["F", "4e", 0.4404, 0.5131, 0.3572]], "relaxed_in": "r²SCAN+rVV10", "starting_structure": "a measured one from the Crystallography Open Database"}, "values": {"host_band_gap_eV": 4.77, "stable_charges": [0], "transition_levels": []}, "ground_state": {"method": "r²SCAN+rVV10", "program": "our DFT code", "energy_above_hull_meV_per_atom": 314, "magnetic_order": "none"}, "notes_on_the_results": {"notes": ["VASP then ran HSE06 on two of the defect's structures and on the perfect cell, with the atoms held. Those are the states that were stable in r²SCAN or might become so, and the hybrid hasn't tested any other charge. The valence-band top is the perfect cell's highest level, moved by r²SCAN's step from its k-point to the true top, and the gap of 4.8 eV is HSE06's by our DFT code.", "The defect is neutral at every Fermi level, with no level found in the gap. No positive state was found to be stable in the gap (though the crossing (+1/0) lies only 0.15 eV inside the valence band). No negative state was found to be stable in the gap.", "Counting from the valence-band top, the study from r²SCAN+rVV10's energies, in the same gap, has (+1/0) at 0.17 eV. Not all of that study's levels are settled.", "At a charge of 0, one H atom nearby moves 2.0 Å, into the empty site, and then has 1 C at 1.10 Å, while one other H atom moves 1.5 Å towards the site, and 3 atoms have between them formed 1 C–H bond of 1.10 Å and 1 C–C bond of 1.51 Å.", "HSE06 often makes so wide a gap too narrow, by a few tenths of an eV or, in the widest, by over 2 eV, so levels may lie further from one edge or both than is given, and one just inside the true gap may be missed.", "The remaining notes are on the crystal's structure and ground state.", "Its volume ends 7% smaller than in the measured structure from which it began. The calculation leaves out thermal and zero-point expansion."], "on_the_method": {"known_error": "This sort of defect wasn't checked systematically, but donors' levels deeper than 0.1 eV were 0.3 eV from measured ones on average, and anion vacancies' 0.5 eV."}}, "run_times": {"this_property": ["Our DFT code, r²SCAN single point, 2 runs (64 atoms): 9 s (18 k-points) and 19 s (60 k-points) on 16 vCPUs (AMD EPYC).", "Our DFT code, r²SCAN single point with band energies, 4 runs (64 atoms): from 13 s (32 k-points, bands at 4 k-points) to 37 s (18 k-points, bands at 89 k-points) on 16 vCPUs (AMD EPYC), summing to 1.7 min.", "Our DFT code, HSE06 single point with band energies (64 atoms, 8 k-points, bands at 2 k-points): 3.9 min on 16 vCPUs (AMD EPYC).", "Our DFT code, r²SCAN DFPT Γ-point phonons, permittivity and Born charges with their ground state (64 atoms, 18 k-points, further k-points of its own for the field's response): 2.9 min on 16 vCPUs (AMD EPYC).", "pydefect, finite-size charge corrections, 10 runs: 2 to 3 s each on 4 vCPUs, summing to 25 s.", "Its runs, timed or not, include those on the perfect crystal, and the semilocal search for the defect's structures."]}}